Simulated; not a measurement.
{"formula": "Li(NH3)2Cl", "space_group": "C2/c", "property": "refractive index and optical absorption", "method": {"name": "r²SCAN+rVV10 by independent particles, moved to HSE06's gap, without excitons, local fields, phonons or spin–orbit coupling", "program": "dft", "known_error": "In our tests on 54 crystals with direct gaps over 1.2 eV, it missed the refractive index measured below the gap by 3% on average, while Abbe numbers were about a quarter too high, and absorption near the edge was often only half the measured."}, "notes": ["Local fields would lower the index and the absorption most for light polarised perpendicular to its chains.", "The onsets rest on HSE06's gap, which is too narrow in such halides, and leave out excitons, which lower a real edge and so take back part of that error. In our tests on five, that gap lay from 1.5 eV under the measured edge of absorption to 0.3 above it.", "The remaining notes are on the crystal's structure and ground state.", "The gap in r²SCAN+rVV10 is typically 20 to 30% too narrow, by our tests."], "caution": "The crystal's structure or ground state is in some doubt; see the notes after the results.", "values": {"refractive_index_at_long_wavelengths": 1.53, "electronic_permittivity": 2.33, "refractive_index_at_589_nm": 1.54, "refractive_index_at_589_nm_by_polarisation": {"perpendicular to the ab plane": 1.53, "along a": 1.55, "along b": 1.55}, "birefringence_at_long_wavelengths": 0.017, "birefringence_at_589_nm": 0.016, "abbe_number": 48, "onset_of_direct_absorption_at_1_per_μm_eV": 5.49, "onset_above_band_gap_eV": 0.16, "onset_of_direct_absorption_at_10_per_μm_eV": 6.47, "direct_absorption_at_589_nm_per_μm": 0, "efficiency_of_an_ideal_solar_cell_0.5_μm_thick_by_direct_absorption_percent": 0.0}, "structure": {"cell": {"a": 7.131, "b": 11.547, "c": 5.406, "beta": 111.38}, "sites": [["Li", "4e", 0, 0.0901, 0.25], ["N", "8f", 0.1993, 0.3664, 0.5973], ["H", "8f", 0.1602, 0.361, 0.3974], ["H", "8f", 0.1353, 0.2982, 0.6571], ["H", "8f", 0.139, 0.4402, 0.6383], ["Cl", "4e", 0, 0.8844, 0.25]], "relaxed_in": "r²SCAN+rVV10", "starting_structure": "a calculated one from the Alexandria database"}, "ground_state": {"method": "r²SCAN+rVV10", "program": "dft", "energy_above_hull_meV_per_atom": 21, "magnetic_order": "none"}, "notes_on_the_results": {"notes": ["Every transition is moved up by 0.95 eV, which makes the least direct gap 5.46 eV, as in HSE06. The band gap in HSE06 is 5.33 eV, and without phonons nothing is absorbed between the two.", "The transition across r²SCAN+rVV10's least direct gap, at Γ, is allowed: its Kane energy 2|p|²/m is 1.90 eV, as a mean over polarisations.", "Some polarisation reaches 1 per μm at 5.46 eV, and at 5.73 eV all of them do, a spread of 0.27 eV. The first polarisation lies nearly perpendicular to the bc plane and the last along c, 87° apart.", "Up to 12 eV, the mean ε₂, smoothed by 0.1 eV, has peaks of 0.65 at 6.7 eV, 2.2 at 9.8 eV and 2.6 at 11.3 eV.", "The remaining notes are on the crystal's structure and ground state.", "The crystal's relaxation moved far from the starting structure."]}, "run_times": {"this_property": ["HSE06 single point with band energies (20 atoms, 24 k-points, bands at 4 k-points): 9 s on 16 vCPUs (Intel Xeon).", "r²SCAN+rVV10 single point with independent-particle optics (20 atoms, 80 k-points, 76 bands, k·p interpolation between the k-points): 49 s on 4 vCPUs (Intel Xeon).", "r²SCAN+rVV10 single point with independent-particle optics (20 atoms, 80 k-points, 1 k-point for the optics, 34 empty bands): 40 s on 4 vCPUs (Intel Xeon).", "Together these used 8.3 vCPU-minutes."]}}